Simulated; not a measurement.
{"subject": "A step of wet etching: the Ge–H bond of Ge(SiH₃)₂F–H, attacked in water by F⁻, with 3 further water molecules", "context": "The cluster is a free molecule that stands for one site of SiGe, with no lattice to hold it. The etchant is met in ammonium fluoride and buffered HF. Clusters and etchants are crossed systematically, so this needn't be a workable etch, and one step's rate isn't a film's etch rate.", "cluster_smiles": "[F][Ge:1]([SiH3])([SiH3])[H:2]", "etchant_smiles": "[F-:3]", "numbered_atoms": "1 is the centre, 2 leaves it, and 3 or an atom like it attacks. Protons on N, O, S and halogens are free to move, so the names are of the starting forms.", "total_charge": -1, "method": {"search": "A learned potential (OrbMol-v2), with a correction for the solvent that we fitted to DFT, searched at random for the complexes, intermediates and saddles, with protons passing directly or by way of the other molecules. It kept only paths on which the named etchant breaks the named bond, though a water may bind the centre too, and which leave the cluster's other bonds whole. So an attack by another of the molecules, on another bond or on a capping group may be faster. Most of that search ran on a quicker network that we taught to copy the potential, which then refined the lowest. All structures are closed shells, so no path by way of radicals, or of the solid's own electrons and holes, was searched.", "structures_and_vibrations": "B3LYP-D4 in PySCF, in a C-PCM continuum of water with SMD's radii (but at least 2 Å for metals), then converged the lowest candidates, followed each saddle downhill to both its ends by relaxations in short steps, and gave the vibrations, by differences of its forces. Its basis is def2-SVP on H to F, and def2-TZVP on heavier atoms without the main groups' f functions, with diffuse functions on N, chalcogens and halogens. Every structure, vibration and energy here is from DFT or beyond. ", "energies": "Final energies are single points by PySCF, in the def2-TZVPD basis with density fitting, in SMD's continuum of water at 25 °C, with SMD18's radii for Br and I and at least 2 Å for each metal. Elements past Kr have def2's scalar-relativistic core potentials, and there is no other relativity, no spin–orbit coupling and no counterpoise correction. The second continuum is C-PCM, with 1.2 times the van der Waals radii (1.32 Å for H, and at least 2.4 Å for metals) and no surface tensions. The values in a vacuum are on the same structures. There most ions with two or more negative charges don't bind their last electrons, which only the basis holds in. CCSD(T) is a composite estimate of its basis limit in a vacuum, with ωB97M-V's solvation energy added: Hartree–Fock in quadruple zeta, MP2's correlation extrapolated from triple and quadruple zeta (both by PySCF), and Psi4's DLPNO-CCSD(T) less its local MP2 in triple zeta, with its normal cut-offs, but for a tight one on pairs and looser ones on triples. The bases are jun-cc-pV(n+d)Z for H, B to F and Al to Cl, cc-pwCVnZ for the d block, and aug-cc-pwCVnZ less its highest diffuse shell for the heavier p block, with core potentials from Cu on. The d block's outer cores and the heavier p block's d shells are correlated, and other cores are frozen. On 14 small reactions of ours, the local approximation was 0.014 eV (0.6% of their mean size) from canonical CCSD(T) on average, and at most 0.04 eV (3%), and bound every complex a little too weakly.", "charges_and_bond_orders": "Charges, Wiberg's bond orders (both in intrinsic atomic orbitals) and frontier levels are ωB97M-V's in SMD. Atoms are numbered by their lines in that point's own structure, and angles are in degrees.", "free_energies": "A free energy adds to each method's energy the zero-point and thermal terms of a rigid rotor and harmonic oscillator, with Grimme's free-rotor entropy for soft modes, at 1 mol/L. Each state is the lowest arrangement that was found for it, with no symmetry number or entropy of conformers, so values are for one bond. Changes of conformer and of hydrogen bonds, the moves of protons away from an intermediate's centre or within the reactants' and products' complexes, and a metal's uptake of water are all taken to be fast.", "barriers_and_rates": "The barrier is the largest rise in free energy along the path, from the separate reactants, their complex, or any intermediate that is reached before that rise's top. B3LYP-D4, with estimated thermal terms, judges which minima off the path are so reached. But where such a minimum seemed deep enough to raise the barrier, and its way in lay within about 30 kJ/mol of that top, ωB97M-V at 25 °C settles it for all methods. Every method's barrier is along the path that is lowest by ωB97M-V, which needn't be its own lowest. Rates are Eyring's, with no tunnelling or recrossing. The continuum is that of pure water at 25 °C at every temperature, which is a rough stand-in for a hot or concentrated bath, and its own entropy is counted in the energy. Bringing molecules together costs a gas's entropy here, so a barrier from the separate reactants probably grows too fast with temperature, by roughly 15 kJ/mol in 100 K, and these rates give no reliable activation energy."}, "known_errors": "These calculations missed their check against measurements, in every method. On 31 measured rates of molecules in water, ωB97M-V's barriers are 13 kJ/mol (17%) off on average, which is over a hundredfold in rate. It orders 49 of 53 clearly different pairs of molecules' rates rightly, but its differences are about as far off as the measured ones are large. Against 19 etch rates of Si, Ge and their compounds, each taken as one site's barrier, it's 27 kJ/mol (30%) off, and orders only 16 of 21 clear pairs rightly, so it doesn't predict selectivities. Its 22 activation energies are 30 kJ/mol (51%) too low on average. No molecule tested an oxidation, fluoride's attack on Si, or any bond of Si or Ge but Si–O, and nothing tested HfO₂, ZrO₂, a low-k film or any III–V compound but AlN. For bonds of Ge, ωB97M-V rightly makes SiGe slower than Si in TMAH, but with a barrier 40 kJ/mol (46%) too high. That of Ge in H₂O₂ is 57 (83%) too high, which wrongly makes it slower than Si there, though it really etches far faster. In our own tests, three new searches in place of the one, with an earlier and less thorough way of following them up, moved 102 barriers by 4 kJ/mol (6%) on average, 13 of them by over 10, and by at most 26. Converging and vibrating the structures again in a triple-zeta basis on every atom moved 21 smaller cases' barriers by 1.2 kJ/mol (1.4%) on average, and by at most 4. The forces leave out the grid's response. Adding it, on a finer grid, moved 34 structures' free energies by 0.3 kJ/mol on average (0.4% of a typical barrier), and by at most 3.", "separate_reactants": {"about": "The zero of every level is the cluster alone at 1 mol/L, and the etchant together with its waters at 1 mol/L, each in the continuum.", "cluster": {"centre": "Ge2", "centre's_charge": 0.55, "centre's_neighbours": [{"atoms": "Ge2–H5", "group": "H, which leaves", "length_ang": 1.543, "bond_order": 0.94, "charge": -0.08}, {"atoms": "Ge2–F1", "group": "F", "length_ang": 1.828, "bond_order": 0.58, "charge": -0.61, "hydrogen_bonds_accepted": 0, "angle_from_the_leaving_atom": 102}, {"atoms": "Ge2–Si3", "group": "SiH₃", "length_ang": 2.4, "bond_order": 0.97, "charge": 0.44, "angle_from_the_leaving_atom": 113}, {"atoms": "Ge2–Si4", "group": "SiH₃", "length_ang": 2.4, "bond_order": 0.97, "charge": 0.44, "angle_from_the_leaving_atom": 113}], "highest_filled_eV": -9.676, "lowest_empty_eV": 0.758}, "etchant_with_its_waters": {"molecules": "F⁻ + 3 H₂O", "highest_filled_eV": -11.043, "imaginary_modes_counted_as_real_per_cm": ["44i"]}}, "lowest_path_found": [{"point": "the reactants' complex", "molecules": "GeSi₂H₇F + F⁻ + 3 H₂O", "free_energy_at_25_C_kJ_per_mol": {"ωB97M-V": 27.1, "PBE0-D3(BJ)": 31.1, "r²SCAN-D4": 26.9, "LC-ωPBE-D3(BJ)": 30.1, "ωB97M-V in C-PCM": 26.3}, "energy_without_thermal_terms_by_ωB97M-V_kJ_per_mol": -37.2, "centre": "Ge2", "centre's_charge": 0.53, "centre's_neighbours": [{"atoms": "Ge2–H5", "group": "H, which leaves", "length_ang": 1.539, "bond_order": 0.94, "charge": -0.09}, {"atoms": "Ge2–F1", "group": "F", "length_ang": 1.868, "bond_order": 0.5, "charge": -0.65, "hydrogen_bonds_accepted": 0, "angle_from_the_leaving_atom": 98}, {"atoms": "Ge2–Si3", "group": "SiH₃", "length_ang": 2.391, "bond_order": 0.97, "charge": 0.43, "angle_from_the_leaving_atom": 116}, {"atoms": "Ge2–Si4", "group": "SiH₃", "length_ang": 2.39, "bond_order": 0.97, "charge": 0.44, "angle_from_the_leaving_atom": 115}]}, {"point": "saddle 1", "what": "Between the two ends of its descents, Ge2–O8 forms, H17 moves from O9 to F6 and H18 moves from O8 to O9.", "unstable_mode_per_cm": "676i", "that_mode_mostly_changes": ["O8–H18", "O9–H18", "F6–H17", "O9–H17"], "free_energy_at_25_C_kJ_per_mol": {"ωB97M-V": 65.6, "PBE0-D3(BJ)": 60.7, "r²SCAN-D4": 50.9, "LC-ωPBE-D3(BJ)": 65.3, "ωB97M-V in C-PCM": 57.1}, "energy_without_thermal_terms_by_ωB97M-V_kJ_per_mol": 6.8, "centre": "Ge2", "centre's_charge": 0.53, "centre's_neighbours": [{"atoms": "Ge2–H5", "group": "H, which leaves", "length_ang": 1.541, "bond_order": 0.93, "charge": -0.1}, {"atoms": "Ge2–F1", "group": "F", "length_ang": 2.007, "bond_order": 0.35, "charge": -0.72, "hydrogen_bonds_accepted": 0, "angle_from_the_leaving_atom": 91}, {"atoms": "Ge2–Si3", "group": "SiH₃", "length_ang": 2.387, "bond_order": 0.97, "charge": 0.42, "angle_from_the_leaving_atom": 119}, {"atoms": "Ge2–Si4", "group": "SiH₃", "length_ang": 2.387, "bond_order": 0.97, "charge": 0.42, "angle_from_the_leaving_atom": 119}, {"atoms": "Ge2–O8", "group": "OH", "length_ang": 2.113, "bond_order": 0.38, "charge": -0.81, "hydrogen_bonds_accepted": 2, "angle_from_the_leaving_atom": 90}], "other_changing_bonds": [{"atoms": "F6–H17", "length_ang": 1.182, "bond_order": 0.37}, {"atoms": "O8–H18", "length_ang": 1.305, "bond_order": 0.35}, {"atoms": "O9–H17", "length_ang": 1.171, "bond_order": 0.46}, {"atoms": "O9–H18", "length_ang": 1.131, "bond_order": 0.51}]}, {"point": "intermediate 1", "what": "an adduct", "molecules": "GeSi₂H₈OF⁻ + HF + 2 H₂O", "free_energy_at_25_C_kJ_per_mol": {"ωB97M-V": 38.0, "PBE0-D3(BJ)": 38.7, "r²SCAN-D4": 34.2, "LC-ωPBE-D3(BJ)": 39.0, "ωB97M-V in C-PCM": 34.3}, "energy_without_thermal_terms_by_ωB97M-V_kJ_per_mol": -20.0, "centre": "Ge2", "centre's_charge": 0.49, "centre's_neighbours": [{"atoms": "Ge2–H5", "group": "H, which leaves", "length_ang": 1.536, "bond_order": 0.95, "charge": -0.08}, {"atoms": "Ge2–F1", "group": "F", "length_ang": 2.277, "bond_order": 0.2, "charge": -0.66, "hydrogen_bonds_accepted": 2, "angle_from_the_leaving_atom": 84}, {"atoms": "Ge2–Si3", "group": "SiH₃", "length_ang": 2.388, "bond_order": 0.97, "charge": 0.43, "angle_from_the_leaving_atom": 117}, {"atoms": "Ge2–Si4", "group": "SiH₃", "length_ang": 2.384, "bond_order": 0.97, "charge": 0.44, "angle_from_the_leaving_atom": 117}, {"atoms": "Ge2–O8", "group": "OH", "length_ang": 1.969, "bond_order": 0.52, "charge": -0.82, "hydrogen_bonds_accepted": 1, "angle_from_the_leaving_atom": 93}]}, {"point": "saddle 2", "what": "Between the two ends of its descents, Ge2–F6 forms, Ge2–H5 breaks, H17 moves from O7 to H5 and H21 moves from F6 to O7.", "unstable_mode_per_cm": "959i", "that_mode_mostly_changes": ["O7–H17", "H5–H17", "O7–H21", "F6–H21"], "free_energy_at_25_C_kJ_per_mol": {"ωB97M-V": 153.4, "PBE0-D3(BJ)": 143.9, "r²SCAN-D4": 126.4, "LC-ωPBE-D3(BJ)": 155.9, "ωB97M-V in C-PCM": 147.2}, "energy_without_thermal_terms_by_ωB97M-V_kJ_per_mol": 100.4, "centre": "Ge2", "centre's_charge": 0.79, "centre's_neighbours": [{"atoms": "Ge2–H5", "group": "H₂, which leaves", "length_ang": 1.991, "bond_order": 0.29, "charge": -0.26}, {"atoms": "Ge2–F1", "group": "F", "length_ang": 1.905, "bond_order": 0.45, "charge": -0.67, "hydrogen_bonds_accepted": 0, "angle_from_the_leaving_atom": 171}, {"atoms": "Ge2–Si3", "group": "SiH₃", "length_ang": 2.396, "bond_order": 0.94, "charge": 0.43, "angle_from_the_leaving_atom": 91}, {"atoms": "Ge2–Si4", "group": "SiH₃", "length_ang": 2.395, "bond_order": 0.94, "charge": 0.44, "angle_from_the_leaving_atom": 91}, {"atoms": "Ge2–O8", "group": "OH", "length_ang": 1.849, "bond_order": 0.69, "charge": -0.84, "hydrogen_bonds_accepted": 1, "angle_from_the_leaving_atom": 83}], "other_changing_bonds": [{"atoms": "H5–H17", "length_ang": 0.981, "bond_order": 0.47}, {"atoms": "F6–H21", "length_ang": 1.153, "bond_order": 0.4}, {"atoms": "O7–H17", "length_ang": 1.281, "bond_order": 0.37}, {"atoms": "O7–H21", "length_ang": 1.198, "bond_order": 0.45}]}, {"point": "the products' complex", "molecules": "GeSi₂H₇OF₂⁻ + H₂ + 2 H₂O", "free_energy_at_25_C_kJ_per_mol": {"ωB97M-V": 1.8, "PBE0-D3(BJ)": 16.2, "r²SCAN-D4": -2.3, "LC-ωPBE-D3(BJ)": 12.9, "ωB97M-V in C-PCM": -6.9}, "energy_without_thermal_terms_by_ωB97M-V_kJ_per_mol": -46.8, "centre": "Ge2", "centre's_charge": 0.94, "centre's_neighbours": [{"atoms": "Ge2–H5", "group": "H₂, which leaves", "length_ang": 3.59, "bond_order": 0, "charge": 0.01}, {"atoms": "Ge2–F1", "group": "F", "length_ang": 1.936, "bond_order": 0.42, "charge": -0.69, "hydrogen_bonds_accepted": 0}, {"atoms": "Ge2–Si3", "group": "SiH₃", "length_ang": 2.394, "bond_order": 0.93, "charge": 0.41}, {"atoms": "Ge2–Si4", "group": "SiH₃", "length_ang": 2.396, "bond_order": 0.93, "charge": 0.4}, {"atoms": "Ge2–F6", "group": "F", "length_ang": 2.022, "bond_order": 0.34, "charge": -0.66, "hydrogen_bonds_accepted": 1}, {"atoms": "Ge2–O9", "group": "OH", "length_ang": 1.845, "bond_order": 0.69, "charge": -0.85, "hydrogen_bonds_accepted": 1}]}], "barrier": {"at_25_C_kJ_per_mol": {"ωB97M-V": 153.4, "PBE0-D3(BJ)": 143.9, "r²SCAN-D4": 126.4, "LC-ωPBE-D3(BJ)": 155.9, "ωB97M-V in C-PCM": 147.2}, "range_over_the_methods_kJ_per_mol": 29.5, "that_range_as_percent_of_ωB97M-V's_barrier": 19, "by_ωB97M-V_it_runs": "from the separate reactants to saddle 2", "its_parts_by_ωB97M-V_kJ_per_mol": {"energy_in_a_vacuum": 43.2, "the_continuum": 57.2, "zero_point_energy": -6.9, "thermal_enthalpy": -3.8, "minus_T_times_entropy": 63.7}, "the_same_rise_by_the_structures'_B3LYP-D4_kJ_per_mol": 153.5}, "rates": [{"celsius": 25, "barrier_by_ωB97M-V_kJ_per_mol": 153.4, "log10_of_the_rate_per_second_with_1_mol_per_L_of_etchant": {"ωB97M-V": -14.1, "PBE0-D3(BJ)": -12.4, "r²SCAN-D4": -9.4, "LC-ωPBE-D3(BJ)": -14.5, "ωB97M-V in C-PCM": -13.0}, "log10_of_the_dilute_rate_constant_from_the_separate_reactants_by_ωB97M-V_L_per_mol_s": -14.1}, {"celsius": 80, "barrier_by_ωB97M-V_kJ_per_mol": 164.7, "log10_of_the_rate_per_second_with_1_mol_per_L_of_etchant": {"ωB97M-V": -11.5, "PBE0-D3(BJ)": -10.1, "r²SCAN-D4": -7.5, "LC-ωPBE-D3(BJ)": -11.9, "ωB97M-V in C-PCM": -10.6}}], "another_path": {"points": ["the reactants' complex", {"point": "held point 1", "what": "No lower saddle was found for this part, in which Ge2–F6 forms. In its place this is the structure relaxed with Ge2–F6 held apart, from which DFT falls to the bonded side when it's let go.", "force_left_on_that_bond_eV_per_ang": 0.11, "free_energy_at_25_C_kJ_per_mol": {"ωB97M-V": 32.4, "PBE0-D3(BJ)": 35.0, "r²SCAN-D4": 31.6, "LC-ωPBE-D3(BJ)": 33.9, "ωB97M-V in C-PCM": 37.3}, "energy_without_thermal_terms_by_ωB97M-V_kJ_per_mol": -28.4, "centre": "Ge2", "centre's_charge": 0.54, "centre's_neighbours": [{"atoms": "Ge2–H5", "group": "H, which leaves", "length_ang": 1.54, "bond_order": 0.94, "charge": -0.08}, {"atoms": "Ge2–F1", "group": "F", "length_ang": 1.837, "bond_order": 0.56, "charge": -0.62, "hydrogen_bonds_accepted": 0, "angle_from_the_leaving_atom": 101}, {"atoms": "Ge2–Si3", "group": "SiH₃", "length_ang": 2.4, "bond_order": 0.97, "charge": 0.43, "angle_from_the_leaving_atom": 115}, {"atoms": "Ge2–Si4", "group": "SiH₃", "length_ang": 2.4, "bond_order": 0.97, "charge": 0.43, "angle_from_the_leaving_atom": 115}, {"atoms": "Ge2–F6", "group": "F", "length_ang": 3.366, "bond_order": 0, "charge": -0.69, "hydrogen_bonds_accepted": 3, "angle_from_the_leaving_atom": 69}]}, {"point": "intermediate 2", "what": "an adduct", "molecules": "GeSi₂H₇F₂⁻ + 3 H₂O", "free_energy_at_25_C_kJ_per_mol": {"ωB97M-V": 14.3, "PBE0-D3(BJ)": 20.0, "r²SCAN-D4": 12.9, "LC-ωPBE-D3(BJ)": 21.1, "ωB97M-V in C-PCM": 10.0}, "energy_without_thermal_terms_by_ωB97M-V_kJ_per_mol": -54.3, "centre": "Ge2", "centre's_charge": 0.56, "centre's_neighbours": [{"atoms": "Ge2–H5", "group": "H, which leaves", "length_ang": 1.54, "bond_order": 0.94, "charge": -0.09}, {"atoms": "Ge2–F1", "group": "F", "length_ang": 1.909, "bond_order": 0.45, "charge": -0.68, "hydrogen_bonds_accepted": 0, "angle_from_the_leaving_atom": 95}, {"atoms": "Ge2–Si3", "group": "SiH₃", "length_ang": 2.389, "bond_order": 0.97, "charge": 0.42, "angle_from_the_leaving_atom": 117}, {"atoms": "Ge2–Si4", "group": "SiH₃", "length_ang": 2.386, "bond_order": 0.97, "charge": 0.43, "angle_from_the_leaving_atom": 118}, {"atoms": "Ge2–F6", "group": "F", "length_ang": 2.233, "bond_order": 0.22, "charge": -0.66, "hydrogen_bonds_accepted": 2, "angle_from_the_leaving_atom": 85}]}, {"point": "saddle 3", "what": "Between the two ends of its descents, Ge2–H5 breaks and H18 moves from O8 to H5.", "unstable_mode_per_cm": "381i", "that_mode_mostly_changes": ["O8–H18"], "free_energy_at_25_C_kJ_per_mol": {"ωB97M-V": 153.7, "PBE0-D3(BJ)": 146.5, "r²SCAN-D4": 130.8, "LC-ωPBE-D3(BJ)": 162.0, "ωB97M-V in C-PCM": 149.8}, "energy_without_thermal_terms_by_ωB97M-V_kJ_per_mol": 98.6, "centre": "Ge2", "centre's_charge": 0.88, "centre's_neighbours": [{"atoms": "Ge2–H5", "group": "H₂, which leaves", "length_ang": 2.202, "bond_order": 0.15, "charge": -0.25}, {"atoms": "Ge2–F1", "group": "F", "length_ang": 1.844, "bond_order": 0.54, "charge": -0.63, "hydrogen_bonds_accepted": 0, "angle_from_the_leaving_atom": 176}, {"atoms": "Ge2–Si3", "group": "SiH₃", "length_ang": 2.399, "bond_order": 0.94, "charge": 0.45, "angle_from_the_leaving_atom": 76}, {"atoms": "Ge2–Si4", "group": "SiH₃", "length_ang": 2.401, "bond_order": 0.94, "charge": 0.45, "angle_from_the_leaving_atom": 80}, {"atoms": "Ge2–F6", "group": "F", "length_ang": 1.818, "bond_order": 0.58, "charge": -0.58, "hydrogen_bonds_accepted": 1, "angle_from_the_leaving_atom": 84}], "other_changing_bonds": [{"atoms": "H5–H18", "length_ang": 0.914, "bond_order": 0.61}, {"atoms": "O8–H18", "length_ang": 1.406, "bond_order": 0.28}]}, "the products' complex"], "barrier_at_25_C_kJ_per_mol": {"ωB97M-V": 153.7, "PBE0-D3(BJ)": 146.5, "r²SCAN-D4": 130.8, "LC-ωPBE-D3(BJ)": 162.0, "ωB97M-V in C-PCM": 149.8}}, "net_reaction": {"about": "That bond's reaction with the neutral reagent, between separate molecules in the continuum with no explicit water, each at 1 mol/L but for water, which is pure. Against eight measured equilibria, ωB97M-V's net reactions are 28 kJ/mol (109%) too favourable for the four in which HF replaces a borate's OH, and 6 (47%) off on average for the rest. Against the NBS tables (Wagman et al., J. Phys. Chem. Ref. Data 11, Suppl. 2, 1982), ωB97M-V in SMD hydrates a lone HF 14 kJ/mol (43%) too weakly, and a water 4 kJ/mol (16%) too strongly, which by itself makes the side with HF too high.", "smiles": "F + [F][GeH]([SiH3])[SiH3] >> [F][Ge]([F])([SiH3])[SiH3] + [H][H]", "free_energy_at_25_C_kJ_per_mol": {"ωB97M-V": -42.7, "PBE0-D3(BJ)": -34.0, "r²SCAN-D4": -49.5, "LC-ωPBE-D3(BJ)": -36.3, "CCSD(T)": -35.6, "ωB97M-V in C-PCM": -45.7}, "energy_without_thermal_terms_by_ωB97M-V_kJ_per_mol": -37.7}, "other_saddles_or_held_points": {"about": "These are the structures' own B3LYP-D4 energies, with no thermal terms, above the reactants' complex. None is on the paths above.", "list": [{"between": ["the reactants' complex", "the products' complex"], "is_a_saddle": true, "energy_kJ_per_mol": 135.2, "changing_bonds_ang": ["Ge–H 2.19", "Ge–F 1.88", "H–H 0.91", "O–H 1.42"]}]}, "starts_in_the_search": 8483, "series": ["Ge–H, with F or SiH₃ on the centre, in which what changes is the number of SiH₃ groups on the centre", "MF–H with two M′H₃ groups, in which what changes is the elements M and M′", "Ge(SiH₃)₂F–H with each etchant"], "structures_ang": {"the separate cluster": ["F 0.596 1.262 1.835", "Ge -0.312 0.714 0.346", "Si 1.343 0.809 -1.389", "Si -1.182 -1.435 0.966", "H -1.403 1.798 0.210", "H 0.710 0.418 -2.673", "H 1.881 2.188 -1.490", "H 2.442 -0.135 -1.065", "H -2.054 -1.297 2.159", "H -0.053 -2.347 1.273", "H -1.967 -1.975 -0.172"], "the reactants' complex": ["F 3.064 -0.478 0.135", "Ge 1.309 0.099 -0.144", "Si 0.817 -0.920 -2.250", "Si 1.551 2.473 -0.017", "H 0.664 -0.558 1.089", "F -2.589 -0.787 0.759", "O -1.615 0.130 3.013", "O -1.180 -2.980 0.740", "O -1.111 0.915 -0.423", "H -0.328 -1.855 -2.125", "H 0.470 0.139 -3.232", "H 2.001 -1.667 -2.752", "H 1.000 3.098 -1.246", "H 0.825 3.001 1.166", "H 2.987 2.842 0.102", "H -2.005 -0.224 2.170", "H -0.673 0.232 2.810", "H -1.723 -2.145 0.736", "H -0.265 -2.666 0.788", "H -1.735 0.237 -0.017", "H -1.464 1.115 -1.303"], "saddle 1": ["F 1.441 2.458 -1.995", "Ge 1.109 0.808 -0.903", "Si -1.203 1.083 -1.433", "Si 2.091 1.944 0.952", "H 2.008 -0.015 -1.846", "F -2.579 -2.463 1.040", "O -1.157 -0.417 2.216", "O 0.729 -0.922 0.250", "O -0.777 -2.700 -0.452", "H -2.078 -0.005 -0.930", "H -1.364 1.167 -2.909", "H -1.674 2.367 -0.849", "H 2.300 1.056 2.128", "H 3.404 2.528 0.569", "H 1.200 3.060 1.368", "H -1.780 -1.107 1.903", "H -1.697 -2.595 0.264", "H -0.050 -1.879 -0.172", "H 1.554 -1.320 0.568", "H -0.402 -0.519 1.590", "H -1.075 -2.530 -1.360"], "intermediate 1": ["F -0.618 1.095 -1.103", "Ge -0.544 -0.280 0.711", "Si 1.316 -1.168 -0.494", "Si -0.358 1.832 1.802", "H -1.942 -0.712 0.244", "F -1.112 -3.773 1.824", "O -1.589 -0.190 -3.169", "O -0.594 -1.486 2.266", "O 1.363 2.607 -1.907", "H 2.334 -0.106 -0.702", "H 0.878 -1.671 -1.823", "H 1.954 -2.290 0.246", "H 0.868 2.530 1.339", "H -0.274 1.674 3.280", "H -1.538 2.679 1.489", "H -1.219 0.297 -2.386", "H -1.056 -0.996 -3.223", "H -0.871 -2.774 2.019", "H 0.215 -1.438 2.798", "H 2.165 2.142 -1.625", "H 0.621 2.029 -1.588"], "saddle 2": ["F -2.389 0.180 0.739", "Ge -0.634 0.342 0.016", "Si 0.284 -1.294 1.507", "Si -1.396 0.134 -2.245", "H 1.193 0.812 -0.623", "F 0.597 -2.487 -1.666", "O 2.262 -0.831 -1.751", "O -0.593 2.074 0.661", "O -0.901 2.232 3.391", "H -0.504 -2.549 1.422", "H 1.714 -1.574 1.239", "H 0.152 -0.746 2.885", "H -2.219 -1.092 -2.384", "H -2.258 1.316 -2.521", "H -0.284 0.115 -3.224", "H 2.999 -1.095 -1.177", "H 1.685 0.116 -1.109", "H 0.245 2.500 0.422", "H -0.787 2.175 2.411", "H -0.602 1.370 3.715", "H 1.438 -1.699 -1.707"], "the products' complex": ["F 2.493 -0.125 -0.811", "Ge 0.792 0.234 0.042", "Si 1.717 0.857 2.160", "Si -0.209 -1.837 -0.630", "H 1.875 -2.553 2.029", "F -1.003 0.771 0.803", "O -1.752 1.586 -2.669", "O -3.302 0.683 -0.470", "O 0.555 1.640 -1.129", "H 3.180 0.606 2.233", "H 1.048 0.098 3.247", "H 1.472 2.308 2.377", "H -0.882 -2.469 0.535", "H 0.795 -2.786 -1.175", "H -1.231 -1.570 -1.676", "H -0.905 1.608 -2.166", "H 2.414 -2.425 1.507", "H -3.546 -0.250 -0.557", "H -2.395 1.261 -2.003", "H -2.457 0.679 0.049", "H 1.343 1.686 -1.695"], "held point 1": ["F -0.064 2.314 2.513", "Ge -0.141 1.062 1.172", "Si 1.594 1.824 -0.301", "Si 0.213 -0.978 2.387", "H -1.576 1.271 0.655", "F -0.857 -1.074 -1.330", "O -2.778 -1.523 0.347", "O -1.082 1.205 -2.536", "O 1.457 -2.217 -1.504", "H 2.811 2.039 0.525", "H 1.205 3.108 -0.934", "H 1.888 0.809 -1.340", "H 1.462 -0.821 3.175", "H -0.922 -1.208 3.315", "H 0.355 -2.125 1.463", "H -2.915 -0.678 0.800", "H -2.033 -1.343 -0.292", "H -0.319 1.272 -3.128", "H -0.976 0.323 -2.080", "H 2.106 -1.499 -1.481", "H 0.572 -1.760 -1.425"], "intermediate 2": ["F 1.481 -2.479 -2.420", "Ge 0.902 -0.922 -1.478", "Si 0.496 -1.941 0.644", "Si -0.920 -0.312 -2.893", "H 2.231 -0.166 -1.656", "F 0.239 0.922 -0.408", "O 1.781 1.775 1.528", "O -0.542 1.843 3.145", "O -2.045 1.127 0.859", "H 1.339 -1.310 1.692", "H -0.931 -1.763 1.018", "H 0.793 -3.398 0.615", "H -0.722 1.059 -3.431", "H -2.183 -0.333 -2.110", "H -1.067 -1.250 -4.039", "H 1.242 1.443 0.762", "H 2.341 1.025 1.778", "H 0.329 1.844 2.690", "H -1.162 1.588 2.427", "H -2.393 0.227 0.946", "H -1.209 1.023 0.332"], "saddle 3": ["F -3.226 -1.310 0.788", "Ge -1.783 -0.380 0.114", "Si -2.789 1.152 -1.434", "Si -0.416 -0.017 2.055", "H -0.074 0.646 -0.822", "F -1.179 -1.826 -0.809", "O 3.273 1.279 1.260", "O 2.177 0.087 -0.831", "O 1.589 -2.513 -0.754", "H -4.269 1.086 -1.340", "H -2.311 2.511 -1.087", "H -2.344 0.775 -2.797", "H 0.819 -0.821 1.912", "H -0.101 1.429 2.102", "H -1.159 -0.425 3.273", "H 3.122 0.663 1.992", "H 2.864 0.827 0.458", "H 0.814 0.428 -0.832", "H 2.500 0.414 -1.685", "H 1.874 -1.554 -0.809", "H 0.619 -2.450 -0.754"]}, "run_times": ["search by a learned potential (OrbMol-v2) plus a model of solvation, 4 runs (10 to 21 atoms): 16 to 1,074 s each on 16 vCPUs (AMD EPYC, Intel Xeon).", "convergence of saddles, with the descents to their ends, by B3LYP-D4 in C-PCM water, in PySCF, 5 runs (21 atoms): 325 to 715 s each on 8 vCPUs (AMD EPYC, Intel Xeon).", "relaxation of the lowest candidates by B3LYP-D4 in C-PCM water, in PySCF, 4 runs (21 atoms): 222 to 339 s each on 8 vCPUs (AMD EPYC, Intel Xeon).", "vibrations by B3LYP-D4 in C-PCM water, in PySCF, 8 runs (21 atoms): 321 to 686 s each on 16 vCPUs (AMD EPYC, Intel Xeon).", "def2-TZVPD single points in PySCF, in four functionals in SMD water, and in ωB97M-V also in C-PCM and a vacuum, 14 runs (2 to 21 atoms): 5 to 564 s each on 4 vCPUs (AMD EPYC, Intel Xeon).", "relaxation of the lowest candidates by B3LYP-D4 in C-PCM water, in PySCF, 5 runs (2 to 11 atoms): 12 to 149 s each on 4 vCPUs (AMD EPYC, Intel Xeon).", "vibrations by B3LYP-D4 in C-PCM water, in PySCF, 5 runs (2 to 11 atoms): 4 to 208 s each on 4 vCPUs (AMD EPYC, Intel Xeon).", "search by a learned potential (OrbMol-v2) plus a model of solvation, 2 runs (2 atoms): 11 to 13 s each on 4 vCPUs (AMD EPYC)."]}